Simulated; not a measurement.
{"formula": "ErMn4Al8", "space_group": "I4/mmm", "property": "Bader charges", "method": {"name": "r²SCAN, with Bader's analysis of the density", "program": "our DFT code", "known_error": "In our tests on ten compounds of lanthanides with 4f in the core, our DFT code's charge on the lanthanide was 0.03 to 0.08 e higher than VASP's, and no other element's differed by more."}, "notes": ["Sites are numbered by element in the order of the structure's list, and are given only where an element's atoms differ by 0.05 e or more.", "A Bader charge is not an oxidation state: in a salt it's usually smaller, and in an alloy it also counts how the atoms share the space.", "Our own script averages the atoms' charges, and gives any maximum of the density on a bond between two like atoms of a non-metal or metalloid to those atoms.", "Electrons between the atoms, as in an electride, count as an atom's unless the density has a maximum there.", "The remaining notes are on the crystal's structure and ground state.", "Er is calculated as trivalent, with its 4f electrons held in the core, so their moment and levels are left out. Its PAW file is pslibrary's, regenerated with an added f projector that was set by agreement with VASP.", "A non-collinear magnetic order, of which none was calculated, may be lower.", "r²SCAN can give a metal moments that are too large, or that the real one lacks, and can choose the wrong order."], "caution": "The crystal's structure or ground state is in some doubt; see the notes after the results.", "values": {"mean_charges_e": {"Er": 1.48, "Mn": -1.25, "Al": 0.44}, "charges_of_unlike_sites_e": {"Al1": 0.36, "Al2": 0.52}, "mean_basin_volumes_Å3": {"Er": 16.0, "Mn": 18.5, "Al": 13.7}}, "structure": {"cell": {"a": 8.864, "c": 5.077}, "sites": [["Er", "2a", 0, 0, 0], ["Mn", "8f", 0.25, 0.25, 0.25], ["Al", "8i", 0.3414, 0, 0], ["Al", "8j", 0.2795, 0.5, 0]], "relaxed_in": "r²SCAN", "starting_structure": "a calculated one from the Materials Project"}, "ground_state": {"method": "r²SCAN", "program": "our DFT code", "energy_above_hull_meV_per_atom": 0, "magnetic_order_without_4f_moments": "antiferromagnetic"}, "notes_on_the_results": {"notes": ["The remaining notes are on the crystal's structure and ground state.", "Against the structure on which the magnetic orders were first compared, the lowest one's relaxation strains the crystal by up to 2.4% and shifts atoms by up to 0.04 Å."]}, "run_times": {"this_property": ["Our DFT code, r²SCAN single point with Bader charges (26 atoms, 250 k-points, spin-polarised): 51 s on 16 vCPUs (AMD EPYC)."]}}